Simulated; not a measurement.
{"formula": "CsPbRhCl6", "space_group": "P312", "property": "Bader charges", "method": {"name": "r²SCAN+rVV10, with Bader's analysis of the density", "program": "our DFT code", "known_error": "In our tests on over 100 crystals, our DFT code's and VASP's mean charges of an element differed by 0.01 e in the median, and by about 0.3 e at most, in perchlorates, where our DFT code's match a calculation with all the electrons."}, "notes": ["A Bader charge is not an oxidation state: in a salt it's usually smaller, and in an alloy it also counts how the atoms share the space.", "Our own script averages the atoms' charges, and gives any maximum of the density on a bond between two like atoms of a non-metal or metalloid to those atoms.", "The values leave out spin–orbit coupling.", "The remaining notes are on the crystal's structure and ground state.", "In our tests on compounds of Rh, Ir, Pd, Pt or Au with oxygen or a halogen, the gap in r²SCAN+rVV10 was typically 30 to 50% narrower than HSE06's, which may itself be too wide."], "structure": {"cell": {"a": 6.911, "c": 7.347}, "sites": [["Cs", "1a", 0, 0, 0], ["Pb", "1d", "1/3", "2/3", 0.5], ["Rh", "1f", "2/3", "1/3", 0.5], ["Cl", "6l", 0.3931, 0.0576, 0.6901]], "relaxed_in": "r²SCAN+rVV10", "starting_structure": "a calculated one from the Alexandria database"}, "values": {"mean_charges_e": {"Cs": 0.9, "Pb": 1.33, "Rh": 1.05, "Cl": -0.55}, "mean_basin_volumes_Å3": {"Cs": 39.1, "Pb": 25.0, "Rh": 13.3, "Cl": 31.9}}, "ground_state": {"method": "r²SCAN+rVV10", "program": "our DFT code", "energy_above_hull_meV_per_atom": 97, "magnetic_order": "none"}, "notes_on_the_results": {"notes": ["The basins leave out 12% of the cell, where the density is under 0.001 electrons per bohr³."]}, "run_times": {"this_property": ["Our DFT code, r²SCAN+rVV10 single point with Bader charges (9 atoms, 150 k-points): 29 s on 4 vCPUs (Intel Xeon)."]}}